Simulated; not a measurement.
{"formula": "RbLiTlCl3", "space_group": "P2_1/m", "property": "refractive index and optical absorption", "method": {"name": "r²SCAN+rVV10 by independent particles, moved to HSE06's gap, without excitons, local fields, phonons or spin–orbit coupling", "program": "dft", "known_error": "In our tests on 54 crystals with direct gaps over 1.2 eV, it missed the refractive index measured below the gap by 3% on average, while Abbe numbers were about a quarter too high, and absorption near the edge was often only half the measured."}, "notes": ["If p, d or f levels of Tl form a band edge, spin–orbit coupling mixes them, which can brighten a weak or forbidden transition, though not one that parity forbids, and can shrink the spread between polarisations.", "The onsets share the error of HSE06's gap. In our tests on ten halides of Tl or Pb, HSE06 without spin–orbit coupling missed the measured gap by 0.3 eV on average, either way.", "In our tests on five halides of Tl or Pb, HSE06's gap with the coupling was 0.4 to 1.0 eV narrower than the measured one.", "Coordinates of k are in the reciprocal axes of the conventional cell.", "The remaining notes are on the crystal's structure and ground state.", "Without spin–orbit coupling, the gap in r²SCAN+rVV10 of a halide of Tl or Pb is typically about 10% too narrow.", "With spin–orbit coupling a gap in r²SCAN+rVV10 is usually too narrow, so it needn't be nearer the real one than the gap without."], "caution": "Some of these results are doubtful; see the notes after them.", "values": {"refractive_index_at_long_wavelengths": 1.7, "electronic_permittivity": 2.9, "refractive_index_at_589_nm": 1.74, "refractive_index_at_589_nm_by_polarisation": {"at 21° from a": 1.72, "along b": 1.74, "at 26° from c": 1.76}, "birefringence_at_long_wavelengths": 0.033, "birefringence_at_589_nm": 0.037, "abbe_number": 29, "onset_of_direct_absorption_at_1_per_μm_eV": 5.07, "onset_above_band_gap_eV": 0.34, "onset_of_direct_absorption_at_10_per_μm_eV": 5.22, "direct_absorption_at_589_nm_per_μm": 0, "efficiency_of_an_ideal_solar_cell_0.5_μm_thick_by_direct_absorption_percent": 0.0}, "structure": {"cell": {"a": 9.321, "b": 4.16, "c": 9.667, "beta": 94.65}, "sites": [["Rb", "2e", 0.1877, 0.25, 0.147], ["Li", "2e", 0.591, 0.25, 0.0933], ["Tl", "2e", 0.1891, 0.25, 0.6226], ["Cl", "2e", 0.519, 0.25, 0.8496], ["Cl", "2e", 0.8377, 0.25, 0.1205], ["Cl", "2e", 0.8744, 0.25, 0.6127]], "relaxed_in": "r²SCAN+rVV10", "starting_structure": "a calculated one from the Alexandria database"}, "ground_state": {"method": "r²SCAN+rVV10", "program": "dft", "energy_above_hull_meV_per_atom": 46, "magnetic_order": "none"}, "notes_on_the_results": {"notes": ["Every transition is moved up by 0.59 eV, which makes the least direct gap 4.75 eV, as in HSE06. That is also its band gap, to within 0.02 eV.", "The transition across r²SCAN+rVV10's least direct gap, at the zone-boundary point k = (0.5, 0, −0.5), is forbidden or nearly so: its Kane energy 2|p|²/m is under 0.01 eV. The first transition at that point whose mean Kane energy is 1 eV or more lies 0.87 eV higher.", "Direct absorption that is under 1 per μm, but can still matter in a thick piece, begins at the least direct gap of 4.75 eV.", "Some polarisation reaches 1 per μm at 5.04 eV, and at 5.28 eV all of them do, a spread of 0.23 eV. The first polarisation lies at 21° from a and the last at 43° from c, 73° apart.", "Up to 12 eV, the mean ε₂, smoothed by 0.1 eV, has 6 peaks, of which the lowest in energy and the most prominent are 1.3 at 5.4 eV, 3.7 at 6.7 eV, 4.0 at 7.3 eV and 2.9 at 8.1 eV.", "Spin–orbit coupling, which is left out, narrows the least direct gap by 0.17 eV, and may move the onsets by as much."]}, "run_times": {"this_property": ["HSE06 single point with band energies (12 atoms, 18 k-points, bands at 7 k-points): 17 s on 16 vCPUs (Intel Xeon).", "r²SCAN+rVV10 single point with independent-particle optics (12 atoms, 48 k-points, 112 bands, k·p interpolation between the k-points): 44 s on 4 vCPUs (Intel Xeon).", "r²SCAN+rVV10 single point with independent-particle optics (12 atoms, 48 k-points, 1 k-point for the optics, 32 empty bands): 38 s on 4 vCPUs (Intel Xeon).", "Together these used 10 vCPU-minutes."]}}